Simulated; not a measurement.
{"formula": "LaYSc2", "space_group": "Amm2", "property": "a calculation that gave no result", "of": {"calculation": "a calculation of field gradients", "settings": {"element": "Sc", "spin_orbit": false}}, "method": {"name": "a calculation of field gradients, for the crystal as relaxed in r²SCAN", "program": "dft"}, "notes": ["The remaining notes are on the crystal's structure and ground state.", "r²SCAN can give a metal moments that are too large, or that the real one lacks, and can choose the wrong order."], "caution": "The crystal's structure or ground state is in some doubt; see the notes after the results.", "structure": {"cell": {"a": 5.414, "b": 3.461, "c": 13.033}, "sites": [["La", "2a", 0, 0, 0], ["Y", "2b", 0.5, 0, 0.3338], ["Sc", "2a", 0, 0, 0.732], ["Sc", "2b", 0.5, 0, 0.6079]], "relaxed_in": "r²SCAN", "starting_structure": "a calculated one from the Alexandria database"}, "ground_state": {"method": "r²SCAN", "program": "dft", "energy_above_hull_meV_per_atom": 71, "magnetic_order": "antiferromagnetic"}, "notes_on_the_results": {"notes": ["The electrons settled in another state when they were calculated again.", "The remaining notes are on the crystal's structure and ground state.", "In its magnetic order, a distortion strains the crystal by up to 0.3% and shifts atoms by up to 0.01 Å, which is averaged out in the structure that is given."]}, "run_times": {"this_calculation": ["r²SCAN single point with electric field gradients, 3 runs (8 atoms, spin-polarised): from 5.0 min (800 k-points) to 19 min (1,800 k-points) on 16 vCPUs (AMD EPYC), summing to 32 min."]}}